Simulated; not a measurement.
{"formula": "HfRhPdAu", "space_group": "Pmmm", "property": "Bader charges", "method": {"name": "r²SCAN, with Bader's analysis of the density", "program": "our DFT code", "known_error": "In our tests on over 100 crystals, our DFT code's and VASP's mean charges of an element differed by 0.01 e in the median, and by about 0.3 e at most, in perchlorates, where our DFT code's match a calculation with all the electrons."}, "notes": ["A Bader charge is not an oxidation state: in a salt it's usually smaller, and in an alloy it also counts how the atoms share the space.", "Our own script averages the atoms' charges, and gives any maximum of the density on a bond between two like atoms of a non-metal or metalloid to those atoms.", "Electrons between the atoms, as in an electride, count as an atom's unless the density has a maximum there.", "The values leave out spin–orbit coupling."], "values": {"mean_charges_e": {"Hf": 1.86, "Rh": -0.62, "Pd": -0.5, "Au": -0.74}, "mean_basin_volumes_Å3": {"Hf": 12.2, "Rh": 17.0, "Pd": 16.3, "Au": 18.7}}, "structure": {"cell": {"a": 3.82, "b": 4.001, "c": 4.207}, "sites": [["Hf", "1a", 0, 0, 0], ["Rh", "1f", 0.5, 0.5, 0], ["Pd", "1d", 0.5, 0, 0.5], ["Au", "1g", 0, 0.5, 0.5]], "relaxed_in": "r²SCAN", "starting_structure": "a calculated one from the Alexandria database"}, "ground_state": {"method": "r²SCAN", "program": "our DFT code", "energy_above_hull_meV_per_atom": 0, "magnetic_order": "none"}, "notes_on_the_results": {"notes": ["The remaining notes are on the crystal's structure and ground state.", "Spin–orbit coupling takes the ground state's density of states at the Fermi level from 0.13 to 0.10 per eV per atom."]}, "run_times": {"this_property": ["Our DFT code, r²SCAN single point with Bader charges (4 atoms, 3,168 k-points): 43 s on 4 vCPUs (AMD EPYC)."]}}